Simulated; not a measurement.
{"formula": "CaHfTeO6", "space_group": "P-31c", "property": "large polarons", "method": {"name": "r²SCAN, by Fröhlich's model and Feynman's solution of it, from the band masses, the Born charges and the vibrations at Γ", "program": "dft", "known_error": "In our tests on six simple semiconductors and halides, the electrons' coupling lay within 20% of the value that follows from measurements in five (listed by Devreese, arXiv:cond-mat/0004497) and was half of it in CuCl (whose measured phonon we took from memory), and holes, edges of d or f bands and compounds of Pb, Bi or Po weren't tested."}, "notes": ["Spin–orbit coupling is left out. Where an edge is made of the levels of Hf or Te, other than s levels, it can change that carrier's mass severalfold, and the other values change with the mass.", "Masses are in electron masses, at the polar phonons' energy from each band edge, and α is the Fröhlich coupling. The model leaves out short-range forces, which can trap a carrier whatever its α.", "Here k is in the reciprocal vectors of the cell that is given.", "The remaining notes are on the crystal's structure and ground state.", "The gap in r²SCAN is typically 20 to 30% too narrow, by our tests."], "values": {"electron_frohlich_coupling": 2.55, "electron_polaron_binding_meV": 169, "electron_polaron_mass_m_e": 1.2, "hole_frohlich_coupling": null, "hole_polaron_binding_meV": null, "hole_polaron_mass_m_e": null, "mean_longitudinal_polar_phonon_meV": 65}, "structure": {"cell": {"a": 5.349, "c": 9.855}, "sites": [["Ca", "2b", 0, 0, 0], ["Hf", "2c", "1/3", "2/3", 0.25], ["Te", "2d", "2/3", "1/3", 0.25], ["O", "12i", 0.0223, 0.3794, 0.641]], "relaxed_in": "r²SCAN", "starting_structure": "a calculated one from the Alexandria database"}, "ground_state": {"method": "r²SCAN", "program": "dft", "energy_above_hull_meV_per_atom": 27, "magnetic_order": "none"}, "notes_on_the_results": {"notes": ["ε∞ is 3.48 and ε₀ is 11.1, and 1/ε∞ − 1/ε₀, as a mean over directions, is 0.198. The longitudinal polar modes that screen most lie between 35 and 90 meV.", "Electrons, at Γ: the conductivity mass is 0.68, and α uses ⟨√m⟩² = 0.72. Summed over the polar modes, α is 2.55, and with a mean phonon of 64 meV the length √(ħ/2mω) is 9.1 Å. The polaron is bound by 169 meV, and its mass is 1.2. By direction and band, the masses run from about 0.53 to 1.6 or more, so one mass stands for them only roughly.", "Holes, at M: the conductivity mass is 4.5, and α uses ⟨√m⟩² = 6.1. Summed over the polar modes, α is 7.47, and with a mean phonon of 64 meV the length √(ħ/2mω) is 3.1 Å. The polaron is bound by 562 meV, and its mass is 220. With the band's anisotropy, the coupling is taken to add to the polaron's mass as α = 8.59 would in a round band. By direction and band, the masses run from about 2.9 to 13 or more, so one mass stands for them only roughly. The polaron's binding and mass are unsure, since so strongly coupled a carrier may well trap itself and hop, which a large polaron's model doesn't describe. None of these numbers for the holes counts as a value, since in r²SCAN another valley at a point near k = (0.48, −0.24, 0.4), or a flat stretch of the band, lies within 0.05 eV of their edge, and the model leaves that out."]}, "run_times": {"this_property": ["r²SCAN DFPT Γ-point phonons, permittivity and Born charges with their ground state (18 atoms, 48 k-points, further k-points of its own for the field's response): 46 s on 16 vCPUs (Intel Xeon).", "r²SCAN single point with band energies, 2 runs (18 atoms, 48 k-points): 9 s (bands at 56 k-points) and 12 s (bands at 98 k-points) on 16 vCPUs (AMD EPYC).", "r²SCAN single point with band energies, 2 runs (18 atoms, 48 k-points): 10 s (bands at 15 k-points) and 11 s (bands at 24 k-points) on 4 vCPUs (AMD EPYC).", "Together these used 19 vCPU-minutes."]}}